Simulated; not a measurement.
{"formula": "NbSeO5", "space_group": "P1", "property": "band gap under pressure", "method": {"name": "r²SCAN+rVV10, from cells of slightly less and more volume with the shape and atoms relaxed, at 0 K", "program": "dft", "known_error": "In our tests of r²SCAN on nine mostly stiff crystals without moments, the gap's dE/d ln V was on average 1.0 eV from the measured one and its dE/dP 7 meV per GPa, though a soft crystal's error per GPa can be many times that."}, "notes": ["The remaining notes are on the crystal's structure and ground state.", "In a wide-gap oxide of Ti, V, Nb, Ta, Mo or W, the gap in r²SCAN+rVV10 is typically 0 to 15% below the measured edge of absorption, by our tests."], "structure": {"cell": {"a": 5.156, "b": 5.6, "c": 7.374, "alpha": 72.08, "beta": 69.9, "gamma": 84.29}, "sites": [["Nb", "1a", 0, 0, 0], ["Nb", "1a", 0.05, 0.9428, 0.5009], ["Se", "1a", 0.4379, 0.5808, 0.204], ["Se", "1a", 0.6074, 0.3734, 0.7203], ["O", "1a", -0.0115, 0.8737, 0.7832], ["O", "1a", 0.2018, 0.6299, 0.4163], ["O", "1a", 0.3163, 0.7763, 0.018], ["O", "1a", 0.2765, 0.2961, 0.8083], ["O", "1a", 0.3558, 0.1004, 0.4144], ["O", "1a", 0.6402, 0.674, 0.6306], ["O", "1a", 0.7037, 0.7552, 0.1838], ["O", "1a", 0.721, 0.2718, 0.9185], ["O", "1a", 0.7626, 0.239, 0.5423], ["O", "1a", 0.9804, 0.0767, 0.23]], "relaxed_in": "r²SCAN+rVV10", "starting_structure": "a calculated one from the Alexandria database"}, "values": {"gap_slope_with_pressure_meV_per_GPa": -38.2, "gap_slope_with_log_volume_eV": 1.48, "least_direct_gap_slope_with_log_volume_eV": 1.97, "hydrostatic_bulk_modulus_GPa": 38.7}, "ground_state": {"method": "r²SCAN+rVV10", "program": "dft", "energy_above_hull_meV_per_atom": 56, "band_gap_eV": 3.17, "magnetic_order": "none"}, "notes_on_the_results": {"notes": ["With 2% less and more volume (steps of 0.02 in ln V), and the shape and atoms relaxed, the pressure changes by +0.84 and −0.71 GPa, which is a bulk modulus of 38.7 GPa. Each 1% of volume changes a by 0.35%, b by 0.45% and c by 0.12%, and the angles too.", "The r²SCAN+rVV10 gap changes by −29 meV when squeezed and by +30 meV when stretched, so dE/d ln V is 1.48 eV and dE/dP is −38.2 meV per GPa.", "The least direct gap changes by −40 meV when squeezed and by +39 meV when stretched, so its dE/d ln V is 1.97 eV and its dE/dP is −50.9 meV per GPa."]}, "run_times": {"this_property": ["r²SCAN+rVV10 relaxation in a fixed cell, 11 runs (14 atoms, 225 k-points): from 30 s (7 steps) to 1.8 min (9 steps) on 16 vCPUs, summing to 13 min.", "r²SCAN+rVV10 single point with band energies, 3 runs (14 atoms, 48 k-points, bands at 87 k-points): 10 to 13 s each on 16 vCPUs (Intel Xeon), summing to 36 s.", "Together these used 3.5 vCPU-hours."]}}